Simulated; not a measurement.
{"formula": "TaN", "space_group": "Fm-3m", "property": "relaxed structure and ground state", "method": {"name": "PBE", "program": "VASP 6.6.1", "in_general": "The crystal is relaxed with density functional theory in VASP, a plane-wave PAW code, using PBE, a GGA functional, with spin. DFT starts from a learned potential's guess (PET-MAD or PET-OMat) where that lies near the starting structure, and from the starting structure too where the guess goes far. A few collinear magnetic orders are tried wherever a moment survives, and the relaxation keeps the starting symmetry unless such an order lowers it. All this is at 0 K, for perfectly ordered crystals, without zero-point energy, spin–orbit coupling, a Hubbard U or long-range dispersion forces. VASP gives the energies, forces and stresses, and our own optimiser moves the atoms and the cell, with the stress corrected for the finite cutoff."}, "values": {"volume_Å3_per_atom": 10.78, "density_g_per_cm3": 15.02, "formation_energy_eV_per_atom": -0.831, "band_gap_eV": 0.0, "magnetic_order": "none"}, "structure": {"cell": {"a": 4.418}, "sites": [["Ta", "4a", 0, 0, 0], ["N", "4b", 0.5, 0.5, 0.5]], "relaxed_in": "PBE", "starting_structure": "a calculated one from the Materials Project", "before_relaxation": {"space_group": "Fm-3m", "cell": {"a": 4.423}, "sites": [["Ta", "4a", 0, 0, 0], ["N", "4b", 0.5, 0.5, 0.5]]}}, "notes_on_the_results": {"notes": ["Relaxed TaN: space group Fm-3m, 2 atoms in the primitive cell, 10.78 Å³ per atom, 15.02 g/cm³", "Neighbours: Ta has 6 N at 2.21 Å and 12 Ta at 3.12 Å [TaN₆ octahedron]. N has 6 Ta at 2.21 Å.", "Formation energy: −0.831 eV per atom, from bcc Ta (space group Im-3m) and N₂ molecules.", "Magnetism: no moments. No lower state came from starting with parallel spins.", "Band gap (PBE): none, so it is a metal. The density of states at the Fermi level, averaged over about 0.1 eV, is 0.38 per eV per atom."]}, "run_times": {"this_calculation": ["VASP, PBE single point, 3 runs (2 atoms, light settings): from 6 s (12×12×12 k-mesh) to 22 s (6×6×6 k-mesh, spin-polarised) on 16 vCPUs, summing to 37 s.", "The learned potential PET-OMat, finite-difference Hessian to precondition DFT's relaxation, 2 runs (2 atoms): 7 s each on 4 vCPUs (AMD EPYC).", "VASP, PBE relaxation, 2 runs (2 atoms, 2 steps): 10 s (13×13×13 k-mesh) and 20 s (17×17×17 k-mesh) on 16 vCPUs.", "VASP, PBE single point with band energies (2 atoms, 2,000 k-points, bands at 177 k-points): 15 s on 16 vCPUs (AMD EPYC).", "Together these used 23 vCPU-minutes."]}}